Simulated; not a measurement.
{"formula": "Y2Cu2O5", "space_group": "Pna2_1", "property": "surface energy and band edges", "of": {"face": "(0 0 1)", "terminations": ["half a plane of O, with Cu at 0.64 Å beneath it as cut", "half a plane of O, with Cu at 0.65 Å beneath it as cut"]}, "method": {"name": "r²SCAN on a slab, with HSE06 for the band edges that are marked so", "program": "dft", "known_error": "Magnets with a gap are untested, and on ten faces of other crystals ionisation energies were on average 0.8 eV too low in r²SCAN and 0.4 eV off in HSE06, and up to 1.7 and 1.1 too low."}, "notes": ["The slab was started in the crystal's magnetic order, and no other was tried at the face.", "The band edges are the crystal's own, and leave out the face's states in the gap, which either side may hold.", "The moments are sizes, for each element's outermost atoms, however deep those lie. Each is within a sphere whose radius is about 0.4 of its atom's shortest bond, so a change in that bond at the face changes the value by that alone.", "The cut leaves half of one plane on each side, and a face that ends in a whole plane can have very different values.", "The cut breaks 15.8 Cu–O (1.95 to 1.99 Å) and 5.3 Y–O (2.27 Å) bonds per nm², for the two new faces together.", "The slab's two sides differ, so its energy and stress are their means, and any pair of numbers is in the order of the terminations.", "The slab's atoms weren't shaken in DFT, so any distortion that orders the orbitals at the face may have been missed. In our tests with a U on six faces whose ions have a choice of orbitals, shaking lowered two surface energies, by 12 and 23%.", "The slab is bare and stoichiometric. A learned potential (PET-OMat) chose its cut and starting positions, from which r²SCAN relaxed it, with its middle held. A reconstruction may have been missed.", "The remaining notes are on the crystal's structure and ground state.", "r²SCAN can choose the wrong magnetic order, or give one to a crystal that really has none."], "caution": "The crystal's structure or ground state is in some doubt; see the notes after the results.", "structure": {"cell": {"a": 10.804, "b": 3.506, "c": 12.451}, "sites": [["Y", "4a", 0.0429, 0.2203, 0], ["Y", "4a", 0.2074, 0.2194, 0.3281], ["Cu", "4a", 0.0116, 0.34, 0.7161], ["Cu", "4a", 0.2378, 0.1556, 0.6125], ["O", "4a", 0.075, 0.7264, 0.3545], ["O", "4a", 0.0725, 0.2775, 0.5666], ["O", "4a", 0.1248, 0.3467, 0.1641], ["O", "4a", 0.1754, 0.7234, 0.9743], ["O", "4a", 0.1768, 0.2164, 0.7625]], "relaxed_in": "r²SCAN", "starting_structure": "a measured one from the Crystallography Open Database", "slab": {"atoms": 144, "thickness_A": 24.9, "surface_cell": {"a": 7.01, "b": 10.8, "gamma": 90.0}}}, "values": {"mean_surface_energy_J_per_m2": 1.07, "ionisation_energy_eV": [5.65, 5.54], "electron_affinity_eV": [4.2, 4.09], "ionisation_energy_hse06_eV": [6.64, 6.52], "electron_affinity_hse06_eV": [3.02, 2.9], "empty_surface_states_below_conduction_bottom_eV": 0.89, "mean_tensile_surface_stress_averaged_over_directions_N_per_m": -0.8, "outer_atoms_move_out_from_slab_middle_A": [{"O": -0.17}, {"O": -0.17}], "moment_within_spheres_of_topmost_atoms_μB": [{"Cu": 0.55}, {"Cu": 0.55}], "their_moment_within_spheres_in_the_crystal_μB": [{"Cu": 0.64}, {"Cu": 0.64}]}, "ground_state": {"method": "r²SCAN", "program": "dft", "energy_above_hull_meV_per_atom": 31, "magnetic_order": "antiferromagnetic"}, "notes_on_the_results": {"notes": ["Relaxing forms new Cu–O bonds of 1.84 Å in place of severed ones.", "The remaining notes are on the crystal's structure and ground state.", "Without a U, the gap in r²SCAN of a compound with moments on an open d shell can be several times too narrow."]}, "run_times": {"this_property": ["The learned potential PET-OMat, first guess at the structure, which DFT may not use (36 atoms): 16 s on 4 vCPUs (AMD EPYC).", "The learned potential PET-OMat, screening and relaxations of candidate slabs, 4 runs: from 83 s (at most 96 atoms, 1 face) to 4.6 min (at most 200 atoms, 8 faces) on 16 vCPUs, summing to 12 min.", "r²SCAN single point, 14 runs (spin-polarised): from 36 s (36 atoms, 36 k-points) to 7.2 min (144 atoms, 12 k-points, cell with vacuum) on 16 vCPUs (AMD EPYC), summing to 42 min.", "r²SCAN single point, 3 runs (64 k-points, spin-polarised, cell with vacuum): from 6.2 min (72 atoms) to 31 min (108 atoms) on 32 vCPUs, summing to 46 min.", "r²SCAN relaxation in a fixed cell, 6 runs (spin-polarised, cell with vacuum): from 63 s (36 atoms, 10 k-points, 5 steps) to 18 min (144 atoms, 12 k-points, 5 steps) on 16 vCPUs (AMD EPYC), summing to 37 min.", "r²SCAN relaxation in a fixed cell, 2 runs (108 atoms, 33 k-points, spin-polarised, cell with vacuum): 21 min (11 steps) and 24 min (12 steps) on 32 vCPUs.", "r²SCAN single point with band energies, 3 runs (spin-polarised): from 30 s (36 atoms, 24 k-points, bands at 1 k-point) to 12 min (144 atoms, 12 k-points, bands at 14 k-points, cell with vacuum) on 16 vCPUs (AMD EPYC), summing to 19 min.", "r²SCAN single point with band energies (108 atoms, 64 k-points, bands at 29 k-points, spin-polarised, cell with vacuum): 27 min on 32 vCPUs (AMD EPYC).", "HSE06 single point with band energies (36 atoms, 24 k-points, bands at 5 k-points, spin-polarised): 2.5 min on 32 vCPUs (AMD EPYC).", "HSE06 single point (72 atoms, 6 k-points, spin-polarised, cell with vacuum): 1.7 h on 32 vCPUs (AMD EPYC).", "HSE06 single point (36 atoms, 10 k-points, spin-polarised, cell with vacuum): 66 min on 16 vCPUs (AMD EPYC).", "HSE06 single point, unfinished (72 atoms, 12 k-points, spin-polarised, cell with vacuum): 7.5 h on 32 vCPUs (AMD EPYC).", "Together these used 408 vCPU-hours.", "These runs were for 3 cuts of its faces together."]}}